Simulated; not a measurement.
{"formula": "BaMgNiGa2", "space_group": "P4/mmm", "property": "Bader charges", "method": {"name": "r²SCAN, with Bader's analysis of the density", "program": "our DFT code", "known_error": "In our tests on over 100 crystals, our DFT code's and VASP's mean charges of an element differed by 0.01 e in the median, and by about 0.3 e at most, in perchlorates, where our DFT code's match a calculation with all the electrons."}, "notes": ["A Bader charge is not an oxidation state: in a salt it's usually smaller, and in an alloy it also counts how the atoms share the space.", "Our own script averages the atoms' charges, and gives any maximum of the density on a bond between two like atoms of a non-metal or metalloid to those atoms.", "Electrons between the atoms, as in an electride, count as an atom's unless the density has a maximum there."], "structure": {"cell": {"a": 4.714, "c": 4.917}, "sites": [["Ba", "1a", 0, 0, 0], ["Mg", "1c", 0.5, 0.5, 0], ["Ni", "1d", 0.5, 0.5, 0.5], ["Ga", "2e", 0, 0.5, 0.5]], "relaxed_in": "r²SCAN", "starting_structure": "a calculated one from the Alexandria database"}, "values": {"mean_charges_e": {"Ba": 0.9, "Mg": 1.29, "Ni": -1.46, "Ga": -0.36}, "mean_basin_volumes_Å3": {"Ba": 28.2, "Mg": 9.7, "Ni": 23.4, "Ga": 24.1}}, "ground_state": {"method": "r²SCAN", "program": "our DFT code", "energy_above_hull_meV_per_atom": 128, "magnetic_order": "none"}, "run_times": {"this_property": ["Our DFT code, r²SCAN single point with Bader charges (5 atoms, 810 k-points): 43 s on 4 vCPUs (Intel Xeon)."]}}